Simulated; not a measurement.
{"formula": "In3Te4", "space_group": "R-3m", "property": "surface energy and work function", "of": {"face": "(1 0 -1 1)", "termination": "half a plane of In, with Te at 0.47 Å, Te at 1.07 Å, In at 1.57 Å and In at 2.12 Å beneath it as cut"}, "method": {"name": "r²SCAN+rVV10 on a slab", "program": "dft", "known_error": "In our r²SCAN tests, work functions were 0.2 eV too low on average and up to 0.7 (37 faces of 16 crystals), and five elements' mean surface energies within 21% of measurement; compounds' are untested."}, "notes": ["The surface stress is rough: in our test on one face of a metal, it went from 0.8 to 1.9 N/m with the mesh and the thickness.", "Layers, chains or molecules can stay where the learned potential left them, with forces under the limit, so the outer atoms' moves are unsure.", "The cut leaves half of one plane on each side, and a face that ends in a whole plane can have very different values.", "The cut breaks 11.9 In–Te (2.87 to 3.20 Å) bonds per nm², for the two new faces together.", "The slab is bare and stoichiometric. A learned potential (PET-OMat) chose its cut and starting positions, from which r²SCAN+rVV10 relaxed it. A reconstruction may have been missed, and no other thickness was tried.", "The values leave out spin–orbit coupling."], "caution": "Some of these results are doubtful; see the notes after them.", "structure": {"cell": {"a": 4.279, "c": 41.022}, "sites": [["In", "3a", 0, 0, 0], ["In", "6c", 0, 0, 0.4257], ["Te", "6c", 0, 0, 0.1279], ["Te", "6c", 0, 0, 0.2907]], "relaxed_in": "r²SCAN+rVV10", "starting_structure": "a calculated one from the Materials Project", "slab": {"atoms": 56, "thickness_A": 14.8, "surface_cell": {"a": 8.56, "b": 13.9, "gamma": 98.9}}}, "values": {"surface_energy_J_per_m2": 0.45, "work_function_eV": 4.8, "tensile_surface_stress_averaged_over_directions_N_per_m": 0.4, "outer_atoms_move_out_from_slab_middle_A": {"In": 0.14}}, "ground_state": {"method": "r²SCAN+rVV10", "program": "dft", "energy_above_hull_meV_per_atom": 23, "magnetic_order": "none"}, "notes_on_the_results": {"notes": ["Relaxing moves Te atoms by up to 1.4 Å, so the values are of a face that has rearranged, and may no longer end as it was cut."]}, "run_times": {"this_property": ["The learned potential PET-OMat, first guess at the structure, which DFT may not use (7 atoms): 10 s on 4 vCPUs (Intel Xeon).", "The learned potential PET-OMat, screening and relaxations of candidate slabs, 3 runs (at most 112 atoms): from 73 s (1 face) to 4.3 min (15 faces) on 16 vCPUs (AMD EPYC), summing to 7.2 min.", "r²SCAN+rVV10 relaxation in a fixed cell, 4 runs (cell with vacuum): from 17 s (7 atoms, 81 k-points, 4 steps) to 64 min (56 atoms, 15 k-points, 15 steps) on 16 vCPUs, summing to 1.8 h.", "r²SCAN+rVV10 single point (7 atoms, 169 k-points, cell with vacuum): 21 s on 4 vCPUs (Intel Xeon).", "r²SCAN+rVV10 single point, 7 runs: from 24 s (7 atoms, 845 k-points) to 16 min (56 atoms, 28 k-points, cell with vacuum) on 16 vCPUs, summing to 25 min.", "Together these used 37 vCPU-hours.", "These runs were for 4 cuts of its faces together."]}}